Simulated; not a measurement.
{"formula": "La2NiO4", "space_group": "I4/mmm", "property": "magnetic ground state among collinear orders", "method": {"name": "r²SCAN+U (U = 2.4 eV on Ni)", "program": "dft", "known_error": "On oxides and halides with a U in our tests, it told rightly whether a magnet has a net moment or is an antiferromagnet in 158 of 184, missed measured ordered moments by 0.3 μB on average, and gave an order to 10 of 11 that really have none. Its competing phases and elements may have used one too. Put on one zero, their energies agreed within 0.13 meV per atom in nine of ten, but about one magnetic run in fifty ended in another state."}, "notes": ["The moments are spins alone, and a site's is that within a sphere whose radius is about 0.4 of its atom's shortest bond.", "A label such as O2 counts that element's sites, in the structure's order.", "A measured crystal that otherwise matches it is reported with a distortion to a lower symmetry, which the calculated one lacks.", "A real form can lie above another if it is made at high pressure or temperature. DFT can also misrank two forms, as r²SCAN puts rutile above anatase, and hcp Co above bcc.", "In our tests on oxides of divalent Mn or Ni, the gap in r²SCAN with a U was mostly too narrow, by up to 1.8 eV."], "caution": "Some of these results are doubtful; see the notes after them.", "structure": {"cell": {"a": 3.887, "c": 12.508}, "sites": [["La", "4e", 0, 0, 0.3637], ["Ni", "2a", 0, 0, 0], ["O", "4c", 0, 0.5, 0], ["O", "4e", 0, 0, 0.1775]], "relaxed_in": "r²SCAN+U (U = 2.4 eV on Ni)", "starting_structure": "a calculated one from the Materials Project"}, "values": {"magnetic_order": "antiferromagnetic", "kind_of_order_is_decided_in_this_method": true, "net_moment_μB_per_formula_unit": 0.0, "site_moments_μB": {"Ni": [1.6, -1.6], "O2": [0.05, -0.05]}, "list_of_orders": [{"order": "the ground state's order (spins opposed in all of the Ni–Ni pairs at 3.90 Å and half at 6.83 Å)", "energy_meV_per_magnetic_atom": -137}, {"order": "spins opposed in half of the Ni–Ni pairs at 3.90 Å and half at 6.83 Å", "energy_meV_per_magnetic_atom": -75}, {"order": "parallel spins", "energy_meV_per_magnetic_atom": 0}, {"order": "spins opposed in none of the Ni–Ni pairs at 3.90 Å and all at 6.83 Å", "energy_meV_per_magnetic_atom": 0.1}]}, "measured": ["The measured magnetic order is antiferromagnetic, for the crystal whose published structure has space group Cmce (quoted by Sakurai and Takano, arXiv:2603.17657, 2026).", "The measured ordered moment of its Ni atoms is about 1.7 μB, by neutron diffraction, for the crystal whose published structure has space group Cmce (quoted by Lewandowski et al., arXiv:2607.19217, 2026).", "A real order can be non-collinear, or repeat over a longer distance than any of the few arrangements that are calculated.", "An ordered moment that is measured by neutrons includes the orbital part, and in an antiferromagnet is lowered by zero-point fluctuations of the spins, while a calculated one is the spin within a sphere."], "ground_state": {"method": "r²SCAN+U", "program": "dft", "energy_above_hull_meV_per_atom": 16}, "notes_on_the_results": {"notes": ["By their coarse meshes of k-points, the list's energies can be several meV off.", "Another structure of this formula, a measured one (COD 1006044) in space group Cmce, lies 6 meV per atom below the crystal.", "Spins are opposed in all of the Ni–Ni pairs at 3.89 Å and in none at 5.50 Å. The spins form alternating (110) layers, 2.7 Å apart. The pairs that O bridges at over 140° are Ni–O–Ni at 3.89 Å (180°), all opposed.", "This is the lowest state found from five collinear starts. The list's distances and energies, per Ni, are from rougher runs with fewer k-points, on the structure relaxed from parallel spins. With the two compared states relaxed and with the full k-points, this state lies 139 meV per Ni below parallel spins. The list leaves out the state without moments, which lies at +1407."]}}